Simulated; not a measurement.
{"step": "Pt(CH2CHCH2)* → Pt(CH2CCH2)* + H*", "face": "Pt(111)", "about": "Part of a network of reactions for the thermal atomic layer deposition of Pt on itself. The slab was cut from the crystal at rev-vdW-DF2's lattice (a = 3.954 Å), and is 6.8 Å thick, with its lowest 50% of atoms held. In rev-vdW-DF2's tests of this slab with Cl, CO and an adatom, a finer k-mesh than the energies' moved an energy of adsorption by up to 0.02 eV (1.5%), a wider cell (where the site was the same) by 0.03 eV (1.7%), and more held layers by 0.04 eV (2.7%), where the percentages are of those energies' mean size.", "method": "Plane-wave PAW DFT in our DFT code. rev-vdW-DF2 made the structures and vibrations, from starts that learned potentials proposed, and r²SCAN+rVV10, optB88-vdW and RPBE are single points on those structures. optB88-vdW is close kin to rev-vdW-DF2, so their agreement shows little, and RPBE has no dispersion, so it binds large fragments too weakly. A star marks what is adsorbed. Each fragment is alone in its cell on a clean face, where a film that grows is crowded and rough. Energies are electronic, with no zero-point energy unless they say so. The slab is Pt76, with its lowest 38 atoms held, in a cell of 1.29 nm² by 25 Å, with a dipole correction. Its k-mesh is 2×2 shifted for structures and 3×3 shifted for energies, which are extrapolated from a Gaussian smearing of 0.2 eV. Each energy had a search for lower electronic states. rev-vdW-DF2's also tested for a magnet, and the other methods have spin only where it found one. Wavenumbers are with the slab held still, so by the reduced mass the stretch of a bond to one of its atoms is too low, by up to about half where that atom is much the lighter. Reactants and products are each at their lowest found, and apart, from runs that aren't among those timed here. Atoms count as bonded within 1.22 times the sum of their covalent radii plus 0.1 Å, and hollows of different stacking aren't told apart.", "search": "The learned potential PET-MAD began 18 scans and 40 guesses with the bonds half made, and refined the lowest, which it also tried at 24 other places. Another learned potential climbed from 32 copies of the lowest tops. DFT tried 2 of the lowest paths, and a lower one may exist. Moves between sites and conformers are taken to be faster than the step. One calculator jumped between all these structures, which is the likely cause of any warning on its trajectory's energy.", "known_errors": ["Against 15 barriers of small molecules on Ru, Rh, Ir and NiAl, derived from measurements (three are those of functionals that match molecular beams, one of them RPBE), the mean absolute error was 0.41 eV (46% of the mean size) in rev-vdW-DF2, 0.50 (55%) in r²SCAN+rVV10, 0.35 (39%) in optB88-vdW and 0.16 (18%) in RPBE. On average rev-vdW-DF2 put the 7 from the gas 0.56 eV (77%) too low, the 5 splittings on the surface 0.29 eV (31%) too low and the 3 recombinations 0.28 eV (22%) too high. In rev-vdW-DF2, 29 differences between them of over 0.2 eV (0.87 on average) were 58% off, and 86% had the right sign. So rev-vdW-DF2 missed our pass mark (0.2 eV and 25%, with differences under 50% off and 85% right in sign). RPBE met it. Trends between faces are barely tested. No measured case had a halogen, a precursor or a large ligand, or was on Mo or a silicide.", "In all 26 whole reactions that were checked against tabulated enthalpies (of metal halides, carbonyls and RuO₄), all four methods put the way from the gaseous precursor to the film too far uphill, by a mean 1.6 to 1.9 eV a molecule (47% to 57% of the mean size). Their spread doesn't show this error, and how it's shared among the steps is unknown.", "A random 162 steps were searched again on PET-MAD alone, about three times as hard and from another seed. In rev-vdW-DF2 its top was over 0.1 eV lower (about 14% of a typical barrier) in 24, and that much higher in 11. Only 10 of the lower ones were converged saddles that lead to the products, and those were at most 0.5 eV lower.", "As a test of the program alone, VASP made r²SCAN+rVV10 single points on the same structures for 1099 steps of smaller fragments without spin. Its barriers differed from our DFT code's by a mean 0.004 eV (0.6% of their mean size), and by at most 0.03."], "outcome": "The top is a saddle that was converged on DFT's forces, with a negative curvature along its mode. DFT relaxations from its two sides gave the structures before and after it. Those could stop at 0.05 eV/Å, so either may be a shelf and no true minimum.", "top_above_the_reactants_eV": {"rev-vdW-DF2": 1.07, "r²SCAN+rVV10": 1.04, "optB88-vdW": 1.2, "RPBE": 1.31, "range": "0.27 eV, 23% of their mean size (0.16 eV without RPBE)"}, "reaction_energy_eV": {"rev-vdW-DF2": 0.27, "r²SCAN+rVV10": 0.17, "optB88-vdW": 0.39, "RPBE": 0.52, "range": "0.35 eV, 104% of their mean size (0.22 eV without RPBE)", "signs": "agree"}, "rates": {"about": "By transition-state theory, at kT/h over the highest in free energy of the top and the two sides, with no tunnelling, diffusion or count of equivalent paths. Where two fragments meet, a constant is per site, and is to be multiplied by both coverages. The adsorbate's atoms vibrate harmonically on a rigid slab, with imaginary modes and those under 50 cm⁻¹ raised to that, which understates the entropy of what is loosely bound.", "°C": [200, 300, 400], "forward": {"rev-vdW-DF2_zero_point_change_to_the_top_eV": -0.17, "rev-vdW-DF2_prefactor_over_the_top_at_300_°C_per_s": "3.6e+12", "log10_rate_constant_per_s": {"rev-vdW-DF2": [2.8, 4.6, 5.8], "r²SCAN+rVV10": [3.2, 4.9, 6.1], "optB88-vdW": [1.5, 3.5, 4.9], "RPBE": [0.4, 2.6, 4.1], "range": [2.8, 2.3, 2.0], "range_without_RPBE": [1.7, 1.4, 1.2]}}, "backward": {"rev-vdW-DF2_zero_point_change_to_the_top_eV": 0.02, "rev-vdW-DF2_prefactor_over_the_top_at_300_°C_per_s": "7.8e+12", "log10_rate_constant_per_s": {"rev-vdW-DF2": [4.1, 5.7, 6.8], "r²SCAN+rVV10": [3.4, 5.1, 6.3], "optB88-vdW": [4.0, 5.6, 6.7], "RPBE": [4.2, 5.8, 6.8], "range": [0.8, 0.7, 0.5], "range_without_RPBE": [0.7, 0.6, 0.5]}}}, "in_rev-vdW-DF2": {"apart": {"Pt(CH2CHCH2)*": "Pt to 3 Pt; C to 1 Pt", "Pt(CH2CCH2)*": "Pt to 3 Pt; C to 1 Pt (×2)", "H*": "H to 3 Pt"}, "along_the_path": {"before": {"eV_against_the_top_on_the_structures_mesh": -0.68, "parting_C5–H6_Å": 1.1, "bonded": "Pt to 3 Pt; C to 1 Pt"}, "top": {"eV_against_the_top_on_the_structures_mesh": 0.0, "parting_C5–H6_Å": 1.51, "bonded": "Pt to 3 Pt; C to 1 Pt (×2); H to 1 Pt"}, "after": {"eV_against_the_top_on_the_structures_mesh": -0.63, "parting_C5–H6_Å": 2.62, "bonded": "Pt to 3 Pt; C to 1 Pt (×2); H to 2 Pt"}}, "at_the_top": {"bonds_to_the_slab_Å": {"Pt1–Pt(s)": [2.58, 2.59, 2.71], "C2–Pt(s)": [2.09], "C5–Pt(s)": [2.17], "H6–Pt(s)": [1.62]}, "own_bonds_Å": {"C2–H3": 1.1, "C2–H4": 1.1, "Pt1–C5": 2.18, "C2–C5": 1.5, "Pt1–C7": 2.11, "C5–C7": 1.43, "C7–H8": 1.1, "C7–H9": 1.09}, "bader_charge_e": 0.15, "bader_charges_e": {"Pt1": 0.09, "C2": -0.04, "H3": 0.05, "H4": 0.05, "C5": -0.13, "H6": 0.08, "C7": -0.07, "H8": 0.05, "H9": 0.07}, "work_function_eV": {"clean": 5.95, "with_it": 5.09}, "d_band_centre_of_the_bonded_atoms_when_clean_eV": -2.18, "largest_move_of_a_slab_atom_Å": 0.23, "wavenumbers_cm-1": "688i 73 92 129 174 211 254 357 418 441 562 579 690 728 870 916 1015 1040 1073 1251 1361 1411 1955 2929 2990 3001 3080", "structure_Å": "Pt1 0.00 0.00 1.92; C2 -0.13 -3.17 2.13; H3 -1.10 -2.93 2.59; H4 0.34 -4.04 2.64; C5 0.82 -2.01 2.12; H6 2.22 -2.43 1.73; C7 1.12 -1.19 3.26; H8 0.61 -1.42 4.20; H9 2.11 -0.74 3.36; Pt(s) -1.01 -1.16 -0.16; Pt(s) -1.13 1.67 0.11; Pt(s) 1.54 0.67 -0.05; Pt(s) -0.51 -3.84 0.19; Pt(s) 1.78 -2.16 0.19"}}, "run_times": ["a search for a fragment's poses with the learned potential PET-MAD (85 atoms): 400 s on 16 vCPUs (AMD EPYC).", "a search for a step's saddles with the learned potential PET-MAD (85 atoms): 2,069 s on 16 vCPUs (Intel Xeon).", "rev-vdW-DF2 search for a saddle and its ends in our DFT code, with the learned potential PET-MAD choosing the steps (85 atoms): 1,576 s on 16 vCPUs (Intel Xeon).", "rev-vdW-DF2 relaxation of a slab in our DFT code (76 atoms): 85 s on 16 vCPUs (Intel Xeon).", "rev-vdW-DF2 single point on a slab in our DFT code, with a search for lower electronic states, 3 runs (76 to 85 atoms): 26 to 482 s each on 16 vCPUs (AMD EPYC).", "r²SCAN+rVV10 single point on a slab in our DFT code, with a search for lower electronic states, 2 runs (76 to 85 atoms): 201 to 392 s each on 16 vCPUs (AMD EPYC, Intel Xeon).", "optB88-vdW single point on a slab in our DFT code, with a search for lower electronic states, 2 runs (76 to 85 atoms): 66 to 106 s each on 16 vCPUs (AMD EPYC).", "RPBE single point on a slab in our DFT code, with a search for lower electronic states, 2 runs (76 to 85 atoms): 81 to 88 s each on 16 vCPUs (AMD EPYC, Intel Xeon).", "searches for saddles and their ends with a learned potential, and not DFT (85 atoms): 15 s on one shared H100.", "rev-vdW-DF2 force constants of an adsorbate by finite differences in our DFT code, 2 runs (85 atoms): 847 to 1,498 s each on 16 vCPUs (AMD EPYC, Intel Xeon)."]}